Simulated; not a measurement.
{"formula": "Hf6SnC", "space_group": "R-3", "property": "Bader charges", "method": {"name": "r²SCAN, with Bader's analysis of the density", "program": "our DFT code", "known_error": "In our tests on over 100 crystals, our DFT code's and VASP's mean charges of an element differed by 0.01 e in the median, and by about 0.3 e at most, in perchlorates, where our DFT code's match a calculation with all the electrons."}, "notes": ["A Bader charge is not an oxidation state: in a salt it's usually smaller, and in an alloy it also counts how the atoms share the space.", "Our own script averages the atoms' charges, and gives any maximum of the density on a bond between two like atoms of a non-metal or metalloid to those atoms.", "Electrons between the atoms, as in an electride, count as an atom's unless the density has a maximum there.", "The values leave out spin–orbit coupling."], "structure": {"cell": {"a": 8.565, "c": 7.589}, "sites": [["Hf", "18f", 0.0829, 0.2516, 0.6574], ["Sn", "3a", 0, 0, 0], ["C", "3b", 0, 0, 0.5]], "relaxed_in": "r²SCAN", "starting_structure": "a calculated one from the Alexandria database"}, "values": {"mean_charges_e": {"Hf": 0.65, "Sn": -1.48, "C": -2.43}, "mean_basin_volumes_Å3": {"Hf": 19.6, "Sn": 29.1, "C": 14.3}}, "ground_state": {"method": "r²SCAN", "program": "our DFT code", "energy_above_hull_meV_per_atom": 76, "magnetic_order": "none"}, "run_times": {"this_property": ["Our DFT code, r²SCAN single point with Bader charges (8 atoms, 540 k-points): 75 s on 4 vCPUs (Intel Xeon)."]}}